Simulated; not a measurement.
{"formula": "MnRuAs", "space_group": "P-62m", "property": "core-level shift in X-ray photoemission", "of": {"line": "As 3d", "reference": "arsenic, in space group 166"}, "method": {"name": "r²SCAN without spin–orbit coupling, with a core electron lifted to the Fermi level on one atom in a supercell of 81 atoms, and the valence electrons relaxed (ΔSCF). Our own script subtracts the reference crystal's result", "program": "VASP 6.6.1", "known_error": "Our only tests on magnets were ten lines of Fe, Co, Ni, NiO, Co₃Sn₂S₂, CuBi₂O₄ and VN (to which r²SCAN gives moments), of which divalent Cu's lay 1.5 eV below the measured one, and the others from 0.7 below to 0.4 above, while in ionic oxides without moments most lines were about 1 eV too high."}, "notes": ["The sites of As are numbered as the structure lists them, and a value without a site is the mean over its atoms.", "A positive shift is a higher binding energy than the reference's. The initial-state part is from the level's depth in the ground state, and the screening part is positive where the hole is screened less well than in the reference. Satellites, vibrations and surfaces are left out.", "The level's depth is from the crystal's own cell, and the screening part from two runs of the supercell with the same settings, with the hole and without. There the hole's atom is a species of its own, and the others may have softer PAW files.", "The reference was calculated at its measured structure.", "The remaining notes are on the crystal's structure and ground state.", "r²SCAN can give a metal moments that are too large, or that the real one lacks, and can choose the wrong order.", "r²SCAN's large moments on Mn made several metals' volumes over 5% too large in our tests."], "caution": "Some of these results are doubtful; see the notes after them.", "structure": {"cell": {"a": 6.518, "c": 3.611}, "sites": [["Mn", "3f", 0.4032, 0, 0], ["Ru", "3g", 0.743, 0, 0.5], ["As", "1a", 0, 0, 0], ["As", "2d", "1/3", "2/3", 0.5]], "relaxed_in": "r²SCAN", "starting_structure": "a measured one from the Crystallography Open Database"}, "values": {"binding_energy_from_the_fermi_level_eV": 41.4, "binding_energy_shift_eV": -0.3, "initial_state_part_eV": -0.27, "screening_part_eV": -0.03, "binding_energy_from_the_fermi_level_by_site_eV": {"As1": 41.59, "As2": 41.31}, "binding_energy_shift_by_site_eV": {"As1": -0.12, "As2": -0.39}, "initial_state_part_by_site_eV": {"As1": -0.09, "As2": -0.36}, "screening_part_by_site_eV": {"As1": -0.02, "As2": -0.03}, "counted_from": "the Fermi level", "reference_counted_from": "the Fermi level"}, "ground_state": {"method": "r²SCAN", "program": "our DFT code", "energy_above_hull_meV_per_atom": 0, "magnetic_order": "ferromagnetic"}, "notes_on_the_results": {"notes": ["The spins were started in the crystal's ferromagnetic order. The reference, arsenic, is calculated with no moments allowed, so any shift includes what the moments themselves do.", "In the supercell of the reference, arsenic, the hole raises the Fermi level by 0.2 eV, so these energies may all be too low by up to that much.", "The remaining notes are on the crystal's structure and ground state.", "Learned potentials relaxed some other structures of this formula and put them higher, and DFT didn't calculate them, so one may still be lower."]}, "run_times": {"this_property": ["VASP, r²SCAN ground state with its core levels, 2 runs: 33 s (2 atoms, 5,488 k-points) and 4.6 min (9 atoms, 896 k-points, spin-polarised) on 16 vCPUs (AMD EPYC).", "VASP, r²SCAN ΔSCF core-level binding energy from a ground state and a core-hole run, 3 runs: from 2.6 min (32 atoms, 28 k-points) to 35 min (81 atoms, 3×3×3 k-mesh, spin-polarised) on 16 vCPUs (AMD EPYC), summing to 72 min.", "Together these used 21 vCPU-hours.", "Its runs, timed or not, include those on its reference."]}}